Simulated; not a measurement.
{"formula": "LaNiAl3", "space_group": "Pnma", "property": "plasma frequency and Fermi velocity", "method": {"name": "r²SCAN", "program": "The DFT code and BoltzTraP2 26.3.1", "known_error": "In our tests on 28 metals, its plasma frequencies missed the measured ones by 13% in the median and were mostly too high, most of all in the magnets Fe and FeSn, at 1.7 and 2.6 times the measured."}, "notes": ["BoltzTraP2 interpolated the bands from 685 irreducible k-points. The sums over the Fermi surface are at 300 K, without spin–orbit coupling. The plasma frequency is Drude's, unscreened. All electrons are taken to have one mean free path λ, which isn't calculated. Correlations that make electrons heavier are left out."], "structure": {"cell": {"a": 8.264, "b": 4.14, "c": 10.938}, "sites": [["La", "4c", 0.1799, 0.25, 0.0093], ["Ni", "4c", 0.1025, 0.25, 0.3561], ["Al", "4c", 0.0526, 0.25, 0.5816], ["Al", "4c", 0.3609, 0.25, 0.7274], ["Al", "4c", 0.3782, 0.25, 0.2766]], "relaxed_in": "r²SCAN", "starting_structure": "a calculated one from the Alexandria database"}, "values": {"plasma_frequency_eV": 3.14, "rms_fermi_velocity_1e5_m_per_s": 3.83, "resistivity_times_mean_free_path_1e-16_ohm_m2": 21.1, "lowest_plasma_frequency_eV": 2.12, "highest_plasma_frequency_eV": 4.42, "resistivity_times_mean_free_path_along_best_axis_1e-16_ohm_m2": 10.9, "resistivity_times_mean_free_path_along_worst_axis_1e-16_ohm_m2": 43.2}, "ground_state": {"method": "r²SCAN", "program": "dft", "energy_above_hull_meV_per_atom": 37, "magnetic_order": "none"}, "notes_on_the_results": {"notes": ["The plasma frequency is 4.42 eV along b, 2.37 along a and 2.12 along c, with a root mean square of 3.14. On their own k-mesh, these sums have 0.48 states per eV and atom at the Fermi level.", "The resistivity times λ is 10.9 × 10⁻¹⁶ Ω m² along b, 36.6 along a and 43.2 along c, with a harmonic mean of 21.1."]}, "run_times": {"this_property": ["r²SCAN single point with band energies, 7 runs (20 atoms, 120 k-points): from 15 s (bands at 46 k-points) to 48 s (bands at 685 k-points) on 16 vCPUs (AMD EPYC), summing to 3.1 min.", "BoltzTraP2, band interpolation and Boltzmann transport, 4 runs (20 atoms, 12 bands): from 3 s (46 irreducible k-points) to 5 s (685 irreducible k-points) on 4 vCPUs, summing to 14 s.", "Together these used 51 vCPU-minutes."]}}